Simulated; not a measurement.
{"reaction": "MgCl → Mg + Cl", "what": "Loss of Cl from magnesium monochloride as a radical, in the gas", "about": "Each species is calculated as one uncharged molecule in vacuum, in its lowest form found, whatever its form in a real solid, liquid or vapour. Molecules are chosen to fill series, and some have never been made.", "series": ["Loss of Cl from MCl as a radical, in the gas", "Loss of X from MgX as a radical, in the gas"], "method": {"program": "The DFT code, in Gaussian basis sets, with all electrons and scalar relativity (X2C).", "structures": "Shapes, conformers and spins were searched with the learned potential OrbMol-v2. The lowest few of each spin were then relaxed in PBE0-D3(BJ), which also gave the harmonic vibrations. That used x2c-TZVPPall on C and H, and the energies' basis on other atoms.", "energies": "Single points on those structures, each with a search for lower electronic states, in x2c-TZVPPall (quadruple zeta from K on) with added diffuse functions, and with no counterpoise correction. Open shells are unrestricted, and so is a singlet where that lowers it. Each species has the spin that is lowest in ωB97M-V, which is the main method. ωB97M(2) is a double hybrid.", "CCSD(T)": "On restricted Hartree–Fock orbitals, in x2c-TZVPPall, plus MP2's change on going to x2c-QZVPPall with added diffuse functions. Hf to Hg instead have cc-pwCVTZ-PP and cc-pwCVQZ-PP, with core potentials. The valence is correlated, with any shells just under it, and the rest is frozen. It isn't extrapolated to a complete basis.", "thermal_terms": "An ideal gas at 1 bar, of rigid rotors with PBE0-D3(BJ)'s unscaled harmonic vibrations. The entropy of modes under about 100 cm⁻¹ is damped by Grimme's formula. Only one conformer counts, so entropies and free energies of floppy molecules are rough. All the methods share these terms, and the spin–orbit shift.", "charges_and_bond_orders": "Intrinsic charges and spin populations come from the DFT code's own form of intrinsic atomic orbitals, and bond orders are Wiberg–Mayer indices in similar orbitals.", "spin_orbit_coupling": "Only degenerate radicals' first-order lowering is counted, from their PBE0 orbitals, or for a free atom from the DFT code's built-in PBE atom."}, "check_against_measurements": "This reaction counts as unchecked, as the check had too few cases like it. On 36 measured main-group bond enthalpies (nearly all to H, halogens or alkyls, and none of them to Ga or In), ωB97M-V is off by a mean of 10 kJ/mol (3.1%), and passes the marks that were set beforehand.", "check_of_the_search": "Of 139 random reactions that were searched again, with 2.5 times the effort and other random starts, 0 of 263 species and 2 of 32 saddles came out over 4 kJ/mol lower. The largest fall in a barrier was 41 kJ/mol (13%). The reaction enthalpies moved by a mean of 0.1 kJ/mol (0.04%). That leaves out 1 whose repeat hadn't ended.", "products_less_reactants": {"enthalpy_at_298_K_kJ_per_mol": {"ωB97M-V": 299.9, "PBE0-D3(BJ)": 322.9, "r²SCAN-D4": 345.2, "ωB97M(2)": 310.5, "CCSD(T)": 305.6}, "agreement": "The 5 values agree on its sign. They span 45 kJ/mol, or 15% of ωB97M-V's.", "its_parts_kJ_per_mol": {"ωB97M-V electronic energy": 303.2, "spin–orbit shift": -3.7, "PBE0-D3(BJ) zero-point energy": -2.7, "heating to 298 K": 3.1}, "PBE0-D3(BJ)_entropy_at_298_K_J_per_mol_K": 80, "ωB97M-V_Gibbs_energy_at_1_bar_kJ_per_mol": {"298 K": 276, "500 K": 259, "700 K": 242}, "D3(BJ)_dispersion's_part_of_PBE0's_value_kJ_per_mol": 3.4}, "the_broken_bond_in_PBE0-D3(BJ)": {"ligand": "Cl", "distances_Å": {"Mg–Cl": 2.211}, "bond_order": 0.33, "relaxed_force_constant_N_per_m": 173, "ligand's_intrinsic_charge_e": -0.87, "ligand's_Bader_charge_e": -0.87, "electronic_energy_to_part_the_unrelaxed_fragments_kJ_per_mol": 325, "their_relaxation_afterwards_kJ_per_mol": {"the rest": 0, "the ligand": 0}}, "ceilings_on_the_rate": {"method": "A rough ceiling, as no path was searched: the equilibrium constant, times the rate at which the two products would rejoin if every collision of hard spheres 5 Å across did so, and at most kT/h. A barrier to rejoining, a change of spin or the need to line up makes the real rate lower, perhaps by powers of ten. It's the forward rate alone, in the high-pressure limit, so a small molecule at a reactor's pressure can be far slower, and a surface far faster. The rates aren't checked against measurements, and an error of 10 kJ/mol changes one 8-fold at 300 °C. The methods share their entropies, whose error can be tenfold too, and isn't in the spread.", "200 °C": {"log10_of_the_rate_per_s": {"ωB97M-V": -18.9, "PBE0-D3(BJ)": -21.4, "r²SCAN-D4": -23.9, "ωB97M(2)": -20.0, "CCSD(T)": -19.5}, "spread_across_methods_in_powers_of_ten": 5.0, "in_ωB97M-V": {"set_by": "the products' parting", "ΔH_kJ_per_mol": 301, "log10_of_the_prefactor_of_exp(−ΔH/RT)_per_s": 14.4}}, "300 °C": {"log10_of_the_rate_per_s": {"ωB97M-V": -13.1, "PBE0-D3(BJ)": -15.2, "r²SCAN-D4": -17.2, "ωB97M(2)": -14.1, "CCSD(T)": -13.6}, "spread_across_methods_in_powers_of_ten": 4.1, "in_ωB97M-V": {"set_by": "the products' parting", "ΔH_kJ_per_mol": 302, "log10_of_the_prefactor_of_exp(−ΔH/RT)_per_s": 14.4}}, "400 °C": {"log10_of_the_rate_per_s": {"ωB97M-V": -9.1, "PBE0-D3(BJ)": -10.8, "r²SCAN-D4": -12.6, "ωB97M(2)": -9.9, "CCSD(T)": -9.5}, "spread_across_methods_in_powers_of_ten": 3.5, "in_ωB97M-V": {"set_by": "the products' parting", "ΔH_kJ_per_mol": 303, "log10_of_the_prefactor_of_exp(−ΔH/RT)_per_s": 14.4}}}, "species": [{"species": "MgCl", "name": "magnesium monochloride", "formula": "ClMg", "spin": "doublet", "⟨S²⟩_in_ωB97M-V": 0.751, "starts_relaxed": {"by the learned potential": 8, "by DFT, until clearly higher": 1}, "in_PBE0-D3(BJ)": {"bonds_to_the_centre": [{"ligand": "Cl", "count": 1, "distances_Å": {"Mg–Cl": 2.211}, "bond_order": 0.33, "relaxed_force_constant_N_per_m": 173, "ligand's_intrinsic_charge_e": -0.87}], "centre's_charge_e": {"intrinsic": 0.87, "Bader": 0.87}, "centre's_intrinsic_spin_population": 0.88, "dipole_moment_D": 3.41, "highest_filled_level_eV": -5.79, "orbital_gap_eV": 2.95, "zero_point_energy_kJ_per_mol": 2.7, "entropy_at_298_K_J_per_mol_K": 234, "strongest_harmonic_infrared_bands_[cm⁻¹,km/mol]": [[452, 73]], "atoms_Å": "Mg 0.000 0.000 0.000; Cl 0.024 0.766 2.074"}}, {"species": "Mg", "name": "magnesium atom", "formula": "Mg", "spin": "singlet", "spins_tried": ["singlet", "triplet"], "in_PBE0-D3(BJ)": {"dipole_moment_D": 0.0, "highest_filled_level_eV": -5.42, "orbital_gap_eV": 4.61, "zero_point_energy_kJ_per_mol": 0.0, "entropy_at_298_K_J_per_mol_K": 149, "atoms_Å": "Mg 0.000 0.000 0.000"}}, {"species": "Cl", "name": "chlorine atom", "formula": "Cl", "smiles": "[Cl]", "spin": "doublet", "⟨S²⟩_in_ωB97M-V": 0.752}], "run_times": ["search over shapes, conformers and spins, with the learned potential OrbMol-v2 (2 atoms): 18 s on 4 vCPUs (AMD EPYC).", "PBE0-D3(BJ) relaxations and vibrations, in the DFT code, 3 runs (1 to 2 atoms): 5 to 16 s each on 4 vCPUs (AMD EPYC, Intel Xeon).", "single points in four functionals, with PBE0's charges and bond orders, in the DFT code, 3 runs (1 to 2 atoms): 7 to 14 s each on 4 vCPUs (AMD EPYC, Intel Xeon).", "CCSD(T) in a triple-zeta basis, and MP2 in a quadruple-zeta one, in the DFT code, 3 runs (1 to 2 atoms): 4 to 9 s each on 4 vCPUs (AMD EPYC).", "PBE0-D3(BJ) single points of the two unrelaxed fragments, in the DFT code (1 atoms): 6 s on 4 vCPUs (AMD EPYC)."]}